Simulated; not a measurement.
{"material": "amorphous B₆₈H₃₂ at 1.469 g/cm³", "family": "covalent amorphous films", "design": {"base": "B", "second": "H", "second_percent": 32, "third": null, "third_percent": 0, "fourth": null, "fourth_percent": 0, "packing": 72}, "nominal_atomic_percent": {"B": 68.0, "H": 32.0}, "method": "One cell of this glass, which learned potentials quenched from the melt and DFT then relaxed. One cell's values scatter about the glass's. Springs hindered gas molecules from forming while it was hot, and where there is Si they also hinder any O from bonding to C or H. The density is an input. So fast a quench leaves far more dangling bonds than a real film has, and the composition may really crystallise or unmix. VASP then calculated the cells in r²SCAN+rVV10 at one k-point, without spin. A cell counts as relaxed if no force is over 0.15 eV/Å. A learned potential proposes how the ions follow a strain or a field, and directions in which it slides are pinned. That can leave one cell's modulus a fifth too high. The moduli are Voigt's averages, an upper bound. Neighbours are counted within 0.4 Å of the sum of their covalent radii but not across four-membered rings, and their means are over the atoms other than hydrogen. The mean bond length averages each kind of bond's median, and leaves out bonds to hydrogen. The formation energy is from the elements' crystals and molecules, whose runs had their own cutoff and k-meshes, with no correction. The electrons' responses are plain r²SCAN's. The spectrum is of independent electrons on a finer mesh, with the empty bands raised by HSE06's shift. The index is at 633 nm, from ε∞ in a finite field, with that spectrum's dispersion. A defect's absorption can pull a cell's index below √ε∞.", "check_against_measurements": {"summary": "Against measurements on deposited films, at their measured densities, this method's mean error, and its root-mean-square error in a change, were: Young's modulus 15% high and 31% (9 cases, and 4 with no value); index 31% high and 76% (10 cases, and 7 with no value); dielectric constant κ 4% low and 23% (13 cases, and 1 with no value). Over amorphous materials of all sorts, they were 1% high and 2% for 50 bond lengths, and 1% high and 13% for 53 coordination numbers. The index did no better than predicting no change. No formation energy or thermal conductivity was compared.", "properties": {"Young's modulus": {"bar": "missed, with an error in a change of 31%, against a bar of 22% and 143% for predicting no change", "least_change_taken_as_resolved": "37%"}, "dielectric constant κ": {"bar": "missed, with an error in a change of 23%, against a bar of 15% and 40% for predicting no change", "least_change_taken_as_resolved": "27%"}, "mean bond length": {"bar": "missed, with an error in a change of 2.7% among films, against a bar of 2% and 22% for predicting no change", "least_change_taken_as_resolved": "4%"}, "mean coordination number": {"bar": "missed, with an error in a change of 13% (15% among films), against a bar of 10% and 69% for predicting no change", "least_change_taken_as_resolved": "17%"}}, "failed": {"refractive index": "an error in a change of 76%, against a bar of 3.5% and 18% for predicting no change"}}, "atoms_in_the_cell": {"B": 87, "H": 41}, "density_g_per_cm3": 1.469, "youngs_modulus_gpa": 84.696, "mean_coordination": 6.103, "mean_bond_length_angstrom": 1.784, "formation_energy_ev_per_atom": 0.081, "pressure_gpa": -0.795, "bulk_modulus_gpa": 37.45, "shear_modulus_gpa": 37.707, "hse06_gap_between_levels_at_gamma_ev": 0.962, "failures": ["It gave no response to a field. Its ε∞ was very uneven or far too large, as a level in the gap can make it, and is left out."], "structure_from_the_learned_potential": {"cubic_cell_side_angstrom": 10.353, "positions_angstrom": {"B": [[9.807, 0.307, 1.949], [2.903, 1.675, 3.487], [2.618, 0.002, 5.834], [8.75, 3.538, 6.309], [2.562, 8.536, 8.93], [7.024, 2.581, 3.603], [7.399, 4.068, 5.232], [3.91, 7.063, 6.377], [1.994, 6.389, 3.587], [8.562, 7.66, 8.21], [8.147, 7.936, 6.503], [1.758, 0.461, 4.443], [9.169, 5.066, 7.097], [10.278, 4.289, 5.708], [10.198, 7.252, 8.132], [4.458, 5.607, 1.37], [3.491, 7.355, 3.529], [3.263, 5.471, 5.892], [2.992, 3.849, 5.431], [10.18, 6.034, 6.0], [8.798, 2.602, 3.507], [0.874, 7.343, 2.369], [6.143, 2.101, 2.152], [3.313, 7.174, 8.031], [4.998, 6.532, 0.018], [4.206, 2.365, 5.961], [7.841, 2.743, 2.011], [2.573, 4.389, 7.171], [4.258, 0.479, 5.836], [7.414, 4.449, 6.93], [5.701, 7.1, 1.605], [8.971, 3.895, 4.598], [2.228, 3.42, 3.92], [0.743, 6.178, 9.175], [3.115, 6.343, 0.444], [5.084, 8.024, 3.119], [7.763, 6.283, 7.345], [8.013, 5.398, 4.308], [3.447, 0.003, 4.287], [4.133, 9.352, 0.161], [9.651, 8.586, 7.114], [4.988, 9.304, 1.739], [9.279, 5.92, 8.612], [7.358, 10.24, 3.409], [2.317, 8.121, 2.37], [6.952, 5.648, 5.67], [10.28, 1.784, 2.925], [0.626, 7.441, 6.587], [2.303, 5.672, 8.332], [3.907, 7.703, 9.713], [2.297, 7.884, 6.384], [3.66, 9.076, 3.1], [1.177, 2.035, 4.085], [1.81, 4.765, 2.932], [9.698, 3.197, 1.921], [5.403, 8.233, 0.177], [1.606, 7.302, 8.028], [10.31, 1.766, 1.105], [0.24, 4.619, 2.122], [1.08, 7.981, 9.665], [4.781, 6.325, 2.923], [8.543, 6.444, 5.603], [4.546, 1.372, 4.389], [3.932, 3.002, 4.234], [6.072, 1.149, 3.624], [3.098, 1.241, 6.944], [8.023, 0.23, 1.828], [3.152, 5.903, 2.396], [1.959, 5.234, 9.992], [1.268, 6.644, 0.457], [2.785, 6.863, 5.076], [2.533, 8.076, 0.375], [6.222, 0.234, 2.093], [9.763, 5.415, 4.433], [7.287, 1.461, 0.845], [8.969, 0.769, 0.462], [1.296, 3.266, 5.432], [10.236, 6.329, 1.589], [8.838, 2.57, 0.513], [7.643, 1.213, 4.469], [1.399, 1.445, 6.022], [2.496, 2.8, 6.705], [9.643, 7.828, 5.547], [3.895, 5.648, 7.507], [3.019, 9.428, 1.483], [0.406, 5.9, 3.188], [8.826, 0.866, 3.266]], "H": [[5.311, 5.604, 3.69], [0.413, 1.143, 6.615], [1.006, 9.997, 4.023], [8.069, 8.205, 9.132], [4.847, 5.091, 7.931], [9.903, 9.706, 7.395], [7.518, 9.153, 3.842], [8.89, 2.472, 6.807], [4.681, 3.683, 3.628], [6.742, 6.337, 7.977], [4.193, 10.329, 9.849], [4.734, 4.461, 1.228], [0.026, 9.623, 2.037], [9.828, 8.308, 4.477], [4.909, 7.644, 6.14], [7.203, 8.593, 6.207], [3.227, 1.042, 8.105], [8.708, 3.233, 9.895], [2.305, 9.214, 6.387], [2.349, 0.046, 1.389], [5.154, 10.223, 6.326], [2.624, 9.634, 8.531], [7.795, 1.133, 5.634], [5.868, 8.223, 3.977], [6.777, 3.978, 7.81], [5.218, 2.685, 1.71], [5.132, 2.821, 6.554], [2.948, 1.612, 2.301], [6.645, 1.525, 10.201], [8.831, 5.57, 9.65], [0.186, 8.753, 9.792], [6.487, 3.438, 4.547], [1.837, 4.111, 0.008], [6.874, 6.921, 1.683], [9.15, 6.564, 1.176], [7.586, 5.717, 3.249], [5.669, 5.863, 9.662], [0.984, 1.844, 0.512], [9.041, 0.158, 9.8], [5.938, 6.211, 5.531], [6.371, 8.579, 9.938]]}}, "structure_relaxed_by_dft": {"cubic_cell_side_angstrom": 10.353, "positions_angstrom": {"B": [[9.82, 0.315, 1.895], [2.995, 1.652, 3.485], [2.659, 10.332, 5.798], [8.823, 3.592, 6.421], [2.568, 8.473, 8.96], [7.076, 2.558, 3.649], [7.437, 4.026, 5.32], [3.872, 7.115, 6.349], [1.914, 6.542, 3.659], [8.545, 7.807, 8.174], [8.135, 7.981, 6.459], [1.811, 0.454, 4.387], [9.194, 5.198, 7.102], [10.326, 4.32, 5.71], [10.228, 7.6, 8.332], [4.307, 5.488, 1.456], [3.556, 7.397, 3.552], [3.306, 5.521, 5.843], [2.955, 4.013, 5.274], [10.174, 6.083, 6.007], [8.854, 2.652, 3.546], [0.842, 7.402, 2.538], [6.176, 2.132, 2.178], [3.279, 7.122, 8.047], [4.869, 6.383, 0.065], [4.334, 2.216, 5.977], [7.928, 2.495, 2.059], [2.555, 4.423, 6.956], [4.303, 0.382, 5.84], [7.453, 4.44, 7.022], [5.671, 6.769, 1.579], [9.007, 3.884, 4.668], [2.256, 3.42, 3.817], [0.7, 6.068, 9.064], [3.008, 6.352, 0.549], [5.16, 7.967, 2.956], [7.71, 6.4, 7.473], [7.977, 5.383, 4.399], [3.516, 10.296, 4.299], [4.127, 9.258, 0.152], [9.629, 8.698, 7.063], [4.939, 9.389, 1.739], [9.241, 6.109, 8.612], [7.39, 10.234, 3.362], [2.383, 8.019, 2.296], [6.967, 5.613, 5.794], [10.312, 1.801, 2.896], [0.616, 7.535, 6.593], [2.235, 5.578, 8.25], [3.877, 7.613, 9.763], [2.293, 7.955, 6.456], [3.732, 9.068, 3.071], [1.231, 2.003, 4.026], [1.828, 4.866, 3.07], [9.642, 3.183, 1.917], [5.388, 8.079, 0.318], [1.55, 7.222, 7.995], [10.342, 1.795, 1.068], [10.341, 4.709, 2.148], [1.094, 7.846, 9.653], [4.763, 6.265, 2.972], [8.561, 6.437, 5.66], [4.597, 1.338, 4.403], [3.994, 2.97, 4.322], [6.099, 1.145, 3.64], [3.127, 1.245, 6.888], [8.041, 0.389, 1.796], [3.095, 6.073, 2.459], [1.961, 5.152, 9.916], [1.089, 6.381, 0.359], [2.753, 6.923, 5.051], [2.522, 8.112, 0.404], [6.201, 0.303, 2.054], [9.733, 5.422, 4.456], [7.198, 1.514, 0.782], [9.018, 0.809, 0.381], [1.321, 3.328, 5.332], [10.23, 6.446, 1.595], [8.853, 2.579, 0.489], [7.682, 1.157, 4.482], [1.458, 1.473, 5.917], [2.634, 2.803, 6.539], [9.635, 7.834, 5.545], [3.889, 5.661, 7.467], [3.01, 9.469, 1.487], [0.37, 5.91, 3.206], [8.795, 0.945, 3.157]], "H": [[5.268, 5.567, 3.773], [0.482, 1.224, 6.544], [1.067, 9.983, 3.954], [7.999, 8.408, 9.035], [4.831, 5.101, 7.905], [9.809, 9.863, 7.196], [7.584, 9.132, 3.737], [8.994, 2.555, 6.971], [4.784, 3.645, 3.767], [6.691, 6.461, 8.096], [4.235, 10.168, 9.753], [4.379, 4.316, 1.321], [0.057, 9.635, 1.971], [9.846, 8.297, 4.463], [4.873, 7.712, 6.141], [7.19, 8.61, 6.118], [3.148, 1.101, 8.073], [8.682, 3.317, 9.929], [2.282, 9.276, 6.503], [2.279, 0.043, 1.426], [5.158, 10.1, 6.366], [2.579, 9.571, 8.543], [7.894, 1.067, 5.643], [5.996, 8.164, 3.768], [6.861, 4.028, 7.961], [5.275, 2.802, 1.82], [5.22, 2.733, 6.581], [3.1, 1.615, 2.301], [6.622, 1.531, 10.092], [8.743, 5.786, 9.647], [0.067, 8.544, 9.554], [6.514, 3.383, 4.638], [1.936, 4.021, 10.291], [6.812, 6.434, 1.591], [9.117, 6.799, 1.322], [7.508, 5.689, 3.356], [5.468, 5.682, 9.68], [1.008, 1.897, 0.463], [9.06, 0.18, 9.722], [5.944, 6.168, 5.661], [6.382, 8.376, 10.097]]}}, "run_times": ["melt and quenches on learned NEPs in LAMMPS, and an anneal on PET-MAD-S 1.6, 6 runs (128 atoms): 4,675 to 6,963 s each on 4 vCPUs (AMD EPYC).", "r²SCAN+rVV10 relaxation in VASP, 5 runs (128 atoms): 618 to 1,333 s each on 16 vCPUs (AMD EPYC, Intel Xeon).", "r²SCAN response to a field in VASP, 3 runs (128 atoms): 707 to 1,376 s each on 16 vCPUs (AMD EPYC).", "r²SCAN+rVV10 force constants in VASP, 3 runs (128 atoms): 551 to 590 s each on 16 vCPUs (AMD EPYC, Intel Xeon).", "r²SCAN+rVV10 elastic constants in VASP, 5 runs (128 atoms): 663 to 1,547 s each on 16 vCPUs (AMD EPYC, Intel Xeon).", "HSE06 levels in VASP, 3 runs (128 atoms): 53 to 78 s each on 16 vCPUs (AMD EPYC).", "r²SCAN optical spectrum in VASP, 3 runs (128 atoms): 180 to 259 s each on 16 vCPUs (AMD EPYC, Intel Xeon)."]}